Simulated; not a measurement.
{"series": "Core levels of the products of the adsorption of the β-diketones on amorphous SiO₂ with 2.1 OSiMe₃ and 2.1 OH per nm²", "what_changes": "the end groups", "about": "These values are gathered from the members' own records, and the series may have further members that aren't given here. A pair of members is compared in the methods that have both. The methods disagree on it if two put it in opposite orders, each by more than any stated margin, and it's otherwise too close to tell if one is within that margin. Signs are counted likewise. A percentage is null where the mean size is within the margin. Agreement between methods doesn't show that they're right.", "quantities": [{"quantity": "O 1s binding energy from the clean face's vacuum level, in eV", "methods_and_checks": ["Plane-wave PAW DFT in VASP 6.6.1, as the difference of total energies with and without a core hole, corrected on a surface for the hole's periodic images. Each functional takes the same structure, which r²SCAN+rVV10 in our DFT code relaxed, mostly from a learned potential's proposal. Each element's binding energies are tied to one measured line, so the functionals' agreement on their size shows little, and it's their changes between members that test them. The runs have a frozen core, and on our test molecules r²SCAN's 2p shifts of Al, Si, P and S were on average 6 to 7% larger than all-electron PySCF's, by up to 0.6 eV, and some metals' were off by as large a share or more. A small shift whose initial- and final-state parts nearly cancel can be off by a larger one. A member with unlike atoms of an element gives the sort that its note names. Unless the quantity names an element, that atom can be of another element from one member to the next, as the one that binds comes first. Outside metals each face has its own zero, its vacuum level, so a change of binding energy between faces includes that of their potentials, and spectra wouldn't show it as it stands. Members can differ in their site and coverage, and their own records have the known errors."], "members": [{"member": "Hacac", "note": "1s of O in C5H8O2, bonded to C, and to Si of the surface; its sort is unchecked against measurements", "r²SCAN": 536.62, "HSE06": 536.61, "PBEsol": 536.71}, {"member": "Hthd", "note": "1s of O in C11H20O2, bonded to C, and to Si of the surface; its sort is unchecked against measurements", "r²SCAN": 536.52, "HSE06": 536.49, "PBEsol": 536.6}], "agreement": {"margin": 0.1, "all methods": {"on_each_member's_sign": {"agree": 2, "disagree": 0}, "on_each_pair's_order": {"agree": 0, "disagree": 0, "too_close_to_tell": 1}}, "HSE06 against r²SCAN": {"on_each_member's_sign": {"agree": 2, "disagree": 0}, "on_each_pair's_order": {"agree": 0, "disagree": 0, "too_close_to_tell": 1}, "mean_difference": -0.02, "mean_absolute_difference_as_percent_of_the_mean_size": 0.0, "mean_absolute_difference_in_changes_between_members_as_percent_of_their_mean_size": 20.0}, "PBEsol against r²SCAN": {"on_each_member's_sign": {"agree": 2, "disagree": 0}, "on_each_pair's_order": {"agree": 0, "disagree": 0, "too_close_to_tell": 1}, "mean_difference": 0.085, "mean_absolute_difference_as_percent_of_the_mean_size": 0.0, "mean_absolute_difference_in_changes_between_members_as_percent_of_their_mean_size": 10.0}}}, {"quantity": "shift of the named atom's line from the free molecule's, in eV", "methods_and_checks": ["Plane-wave PAW DFT in VASP 6.6.1, as the difference of total energies with and without a core hole, corrected on a surface for the hole's periodic images. Each functional takes the same structure, which r²SCAN+rVV10 in our DFT code relaxed, mostly from a learned potential's proposal. Each element's binding energies are tied to one measured line, so the functionals' agreement on their size shows little, and it's their changes between members that test them. The runs have a frozen core, and on our test molecules r²SCAN's 2p shifts of Al, Si, P and S were on average 6 to 7% larger than all-electron PySCF's, by up to 0.6 eV, and some metals' were off by as large a share or more. A small shift whose initial- and final-state parts nearly cancel can be off by a larger one. A member with unlike atoms of an element gives the sort that its note names. Unless the quantity names an element, that atom can be of another element from one member to the next, as the one that binds comes first. Outside metals each face has its own zero, its vacuum level, so a change of binding energy between faces includes that of their potentials, and spectra wouldn't show it as it stands. Members can differ in their site and coverage, and their own records have the known errors."], "members": [{"member": "Hacac", "note": "1s of O in C5H8O2, bonded to C, and to Si of the surface; counted from free Hacac's O bonded to C; its sort is unchecked against measurements", "HSE06": -0.58, "PBEsol": -0.62}, {"member": "Hthd", "note": "1s of O in C11H20O2, bonded to C, and to Si of the surface; counted from free Hthd's O bonded to C; its sort is unchecked against measurements", "HSE06": -0.44, "PBEsol": -0.48}]}, {"quantity": "C 1s binding energy from the clean face's vacuum level, in eV", "methods_and_checks": ["Plane-wave PAW DFT in VASP 6.6.1, as the difference of total energies with and without a core hole, corrected on a surface for the hole's periodic images. Each functional takes the same structure, which r²SCAN+rVV10 in our DFT code relaxed, mostly from a learned potential's proposal. Each element's binding energies are tied to one measured line, so the functionals' agreement on their size shows little, and it's their changes between members that test them. The runs have a frozen core, and on our test molecules r²SCAN's 2p shifts of Al, Si, P and S were on average 6 to 7% larger than all-electron PySCF's, by up to 0.6 eV, and some metals' were off by as large a share or more. A small shift whose initial- and final-state parts nearly cancel can be off by a larger one. A member with unlike atoms of an element gives the sort that its note names. Unless the quantity names an element, that atom can be of another element from one member to the next, as the one that binds comes first. Outside metals each face has its own zero, its vacuum level, so a change of binding energy between faces includes that of their potentials, and spectra wouldn't show it as it stands. Members can differ in their site and coverage, and their own records have the known errors."], "members": [{"member": "Hacac", "note": "1s of C in C5H8O2, bonded to O and 2 C, and to C of the surface; its sort is unchecked against measurements", "r²SCAN": 291.48, "HSE06": 291.58, "PBEsol": 291.5}, {"member": "Hthd", "note": "1s of C in C11H20O2, bonded to O and 2 C, and to C of the surface; its sort is unchecked against measurements", "r²SCAN": 291.1, "HSE06": 291.21, "PBEsol": 291.13}], "agreement": {"margin": 0.1, "all methods": {"on_each_member's_sign": {"agree": 2, "disagree": 0}, "on_each_pair's_order": {"agree": 1, "disagree": 0}}, "HSE06 against r²SCAN": {"on_each_member's_sign": {"agree": 2, "disagree": 0}, "on_each_pair's_order": {"agree": 1, "disagree": 0}, "mean_difference": 0.105, "mean_absolute_difference_as_percent_of_the_mean_size": 0.0, "mean_absolute_difference_in_changes_between_members_as_percent_of_their_mean_size": 2.6}, "PBEsol against r²SCAN": {"on_each_member's_sign": {"agree": 2, "disagree": 0}, "on_each_pair's_order": {"agree": 1, "disagree": 0}, "mean_difference": 0.025, "mean_absolute_difference_as_percent_of_the_mean_size": 0.0, "mean_absolute_difference_in_changes_between_members_as_percent_of_their_mean_size": 2.6}}}, {"quantity": "shift from the substrate's own line, of a surface atom that the species has changed, in eV", "methods_and_checks": ["Plane-wave PAW DFT in VASP 6.6.1, as the difference of total energies with and without a core hole, corrected on a surface for the hole's periodic images. Each functional takes the same structure, which r²SCAN+rVV10 in our DFT code relaxed, mostly from a learned potential's proposal. Each element's binding energies are tied to one measured line, so the functionals' agreement on their size shows little, and it's their changes between members that test them. The runs have a frozen core, and on our test molecules r²SCAN's 2p shifts of Al, Si, P and S were on average 6 to 7% larger than all-electron PySCF's, by up to 0.6 eV, and some metals' were off by as large a share or more. A small shift whose initial- and final-state parts nearly cancel can be off by a larger one. A member with unlike atoms of an element gives the sort that its note names. Unless the quantity names an element, that atom can be of another element from one member to the next, as the one that binds comes first. Outside metals each face has its own zero, its vacuum level, so a change of binding energy between faces includes that of their potentials, and spectra wouldn't show it as it stands. Members can differ in their site and coverage, and their own records have the known errors."], "members": [{"member": "Hacac", "note": "2p3/2 of surface Si bonded to O and 2 C, and to O of the species; its sort is unchecked against measurements", "r²SCAN": -2.14, "HSE06": -2.16, "PBEsol": -2.01}, {"member": "Hthd", "note": "2p3/2 of surface Si bonded to O and 2 C, and to O of the species; its sort is unchecked against measurements", "r²SCAN": -2.15, "HSE06": -2.17, "PBEsol": -2.02}], "agreement": {"margin": 0.1, "all methods": {"on_each_member's_sign": {"agree": 2, "disagree": 0}, "on_each_pair's_order": {"agree": 0, "disagree": 0, "too_close_to_tell": 1}}, "HSE06 against r²SCAN": {"on_each_member's_sign": {"agree": 2, "disagree": 0}, "on_each_pair's_order": {"agree": 0, "disagree": 0, "too_close_to_tell": 1}, "mean_difference": -0.02, "mean_absolute_difference_as_percent_of_the_mean_size": 0.9, "mean_absolute_difference_in_changes_between_members_as_percent_of_their_mean_size": null}, "PBEsol against r²SCAN": {"on_each_member's_sign": {"agree": 2, "disagree": 0}, "on_each_pair's_order": {"agree": 0, "disagree": 0, "too_close_to_tell": 1}, "mean_difference": 0.13, "mean_absolute_difference_as_percent_of_the_mean_size": 6.1, "mean_absolute_difference_in_changes_between_members_as_percent_of_their_mean_size": null}}}]}